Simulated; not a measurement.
{"fragment": "H", "formula": "H", "covered_by": "Me-amd*, 3 in the cell, or 1.9 a nm²", "abbreviations": {"Me-amd": "N,N'-dimethylacetamidinate, C4H9N2"}, "face": "NiSi(111)", "about": "Part of a network of reactions for the thermal atomic layer deposition of NiSi on itself. The slab was cut from the crystal at rev-vdW-DF2's lattice (a = 5.156, b = 3.364, c = 5.600 Å), and is 8.2 Å thick, with its lowest 57% of atoms held and Ni and Si outermost. In rev-vdW-DF2 it had the lowest surface energy, by only 1 to 3%, of 39 endings of 9 low-index faces that aren't polar, each in its smallest cell, at chemical potentials midway between those of the film's equilibria with its two neighbouring solids. In rev-vdW-DF2's tests of this slab with Cl, CO and an adatom, a finer k-mesh than the energies' moved an energy of adsorption by up to 0.01 eV (0.8%), a wider cell (where the site was the same) by 0.009 eV (0.7%), and more held layers by 0.03 eV (2.3%), where the percentages are of those energies' mean size.", "method": "Plane-wave PAW DFT in our DFT code. rev-vdW-DF2 made the structures and vibrations, from starts that learned potentials proposed, and r²SCAN+rVV10, optB88-vdW and RPBE are single points on those structures. optB88-vdW is close kin to rev-vdW-DF2, so their agreement shows little. RPBE has no dispersion, so it binds large fragments too weakly, to the slab and to each other. A star marks what is adsorbed. Energies are electronic, with no zero-point energy unless they say so. PET-MAD ran with D3 dispersion. The slab is Ni56Si64, with its lowest 68 atoms held, in a cell of 1.54 nm² by 25 Å, with a dipole correction. Its k-mesh is 2×2 shifted for structures and 3×3 shifted for energies, which are extrapolated from a Gaussian smearing of 0.2 eV. Each energy had a search for lower electronic states. rev-vdW-DF2's also tested for a magnet, and the other methods have spin only where it found one. In a bond or a structure the slab's atoms are marked (s) and the layer's (l), and z is from the slab's highest atom under the layer alone. Atoms count as bonded within 1.22 times the sum of their covalent radii plus 0.1 Å, and hollows of different stacking aren't told apart. Wavenumbers are with the slab held still, so by the reduced mass the stretch of a bond to one of its atoms is too low, by up to about half where that atom is much the lighter. The layer is held still too, so the stretch of a heavy atom's bond to one of its light atoms can be several times too low. The layer's copies are spectators, and whatever the equation names is added to them. Every structure has that same count, which stay whole on the slab but are arranged anew, and its energy is taken against the layer alone, as its own search arranged it, which needn't be the lowest way. What is added can squeeze the spectators into the rest of a small cell, which can cost more than on a wide face at this coverage. Only a metal atom that is added, bare or in a complex, may bond to spectators, and not if one of its ligands is their like. Any other bond to one counts as another species, and so as another step. Whether such a layer would form, or last at a process's temperature, isn't tested here.", "the_layer_alone_in_rev-vdW-DF2": {"copies_by_their_bonds": {"C to 1 Si; N to 1 Si (×2)": 2, "N to 1 Si (×2)": 1}}, "known_errors": ["Against 9 binding energies of H, O and small molecules on Ru, Rh and Ir, derived from measurements, the mean absolute error was 0.33 eV (29% of the mean size) in rev-vdW-DF2, 0.49 (43%) in r²SCAN+rVV10, 0.33 (29%) in optB88-vdW and 0.29 (25%) in RPBE. In rev-vdW-DF2, all of them were too strong. RPBE's error is mostly that of NH₃ and two alkanes, which it binds too weakly or not at all. In rev-vdW-DF2, 7 differences between them of over 0.2 eV (0.61 on average) were 25% off, and 100% had the right sign. So rev-vdW-DF2 missed our pass mark (0.2 eV and 25%, with differences under 50% off and 85% right in sign). Trends between faces are barely tested. No measured case had a halogen, a precursor or a large ligand, or was on Mo or a compound.", "That check is of clean faces. Among spectators only two values were checked, water's binding among O on Ru and CO's barrier to burning among O on Rh (with 0.44 of a layer, against the measured 0.5), and the mean absolute error was 0.18 eV (20% of the mean size) in rev-vdW-DF2, 0.33 (37%) in r²SCAN+rVV10, 0.18 (21%) in optB88-vdW and 0.27 (30%) in RPBE. These are too few for a pass.", "A lower arrangement may exist. A fragment that is no step's reactant has seldom had such a start.", "Of 161 random states and tops on covered faces, a search twice as long from another seed found one lower by over 0.1 eV for 29 (18%), by 1.12 eV at most, and only a higher one for 25. It found one for 1 of the 2 that had none.", "In 14 random cases with no spin in the narrower cells, VASP's r²SCAN+rVV10 gave the saddles' heights over their two ends within 0.008 eV of this program's on average (1.0% of their mean size), and 0.04 eV at worst."], "search": "The learned potential PET-MAD relaxed 120 starts, and then 64 changes to the lowest. Some were set aside, as a spectator broke up (5 starts). Another learned potential relaxed the lowest again. DFT relaxed 4 of the proposed structures.", "reaction": "0.5 H2(g) → H*", "its_energy_eV": {"covered": {"rev-vdW-DF2": -0.55, "r²SCAN+rVV10": -0.69, "optB88-vdW": -0.56, "RPBE": -0.45, "range": "0.24 eV, 43% of their mean size (0.14 eV without RPBE)", "signs": "agree"}, "clean": {"rev-vdW-DF2": -0.61, "r²SCAN+rVV10": -0.74, "optB88-vdW": -0.61, "RPBE": -0.53}}, "rise_from_the_clean_face_eV": {"rev-vdW-DF2": 0.06, "r²SCAN+rVV10": 0.05, "optB88-vdW": 0.06, "RPBE": 0.08, "range": "0.03 eV, of values near zero (0.01 eV without RPBE)", "signs": "agree"}, "in_rev-vdW-DF2": {"bonded": "H to 1 Si", "bonded_on_the_clean_face": "H to 1 Si", "bonds_to_the_slab_Å": {"H1–Si(s)": [1.51]}, "bader_charge_e": -0.65, "work_function_eV": {"the_layer_alone": 3.22, "with_it": 3.22}, "wavenumbers_cm-1": "537 674 1990", "to_the_nearest_spectators_Å": ["H1–H(l) 2.02", "H1–H(l) 2.08", "H1–H(l) 3.79"], "structure_Å": "H1 0.00 0.00 1.47; Si(s) 0.20 -0.29 -0.01; H(l) -1.93 -0.16 2.03; H(l) 1.34 1.43 2.14; H(l) -0.11 -3.63 2.57"}, "notes": ["Some of the clean face's values are from a cell of another width."], "run_times": ["a search for a fragment's layers with the learned potential PET-MAD (240 atoms): 5,788 s on 16 vCPUs (AMD EPYC).", "anneals by molecular dynamics, and relaxations with a learned potential, and not DFT (165 atoms): 123 s on one shared H100.", "relaxations with a learned potential, and not DFT, 2 runs (165 to 166 atoms): 2 s each on one shared H100.", "rev-vdW-DF2 relaxation of a slab in our DFT code, 9 runs (165 to 166 atoms): 224 to 683 s each on 16 vCPUs (AMD EPYC, Intel Xeon).", "rev-vdW-DF2 single point on a slab in our DFT code, with a search for lower electronic states, 4 runs (165 to 166 atoms): 68 to 925 s each on 16 vCPUs (AMD EPYC, Intel Xeon).", "a search for a fragment's poses with the learned potential PET-MAD (121 atoms): 70 s on 16 vCPUs (AMD EPYC).", "a search for a fragment's poses among spectators with the learned potential PET-MAD (166 atoms): 1,116 s on 16 vCPUs (AMD EPYC).", "r²SCAN+rVV10 single point on a slab in our DFT code, with a search for lower electronic states, 2 runs (165 to 166 atoms): 310 to 362 s each on 16 vCPUs (AMD EPYC, Intel Xeon).", "optB88-vdW single point on a slab in our DFT code, with a search for lower electronic states, 2 runs (165 to 166 atoms): 99 to 115 s each on 16 vCPUs (AMD EPYC, Intel Xeon).", "RPBE single point on a slab in our DFT code, with a search for lower electronic states, 2 runs (165 to 166 atoms): 69 to 100 s each on 16 vCPUs (AMD EPYC, Intel Xeon).", "rev-vdW-DF2 force constants of an adsorbate by finite differences in our DFT code (166 atoms): 178 s on 16 vCPUs (AMD EPYC)."]}